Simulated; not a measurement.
{"formula": "MnTh2Se5", "space_group": "C2/c", "property": "Bader charges", "method": {"name": "r²SCAN+rVV10, with Bader's analysis of the density", "program": "our DFT code", "known_error": "In our tests on over 100 crystals, our DFT code's and VASP's mean charges of an element differed by 0.01 e in the median, and by about 0.3 e at most, in perchlorates, where our DFT code's match a calculation with all the electrons."}, "notes": ["A Bader charge is not an oxidation state: in a salt it's usually smaller, and in an alloy it also counts how the atoms share the space.", "Our own script averages the atoms' charges, and gives any maximum of the density on a bond between two like atoms of a non-metal or metalloid to those atoms.", "The values leave out spin–orbit coupling.", "The remaining notes are on the crystal's structure and ground state.", "Without a U, the gap in r²SCAN+rVV10 of a compound with moments on an open d shell can be several times too narrow.", "r²SCAN+rVV10 can choose the wrong magnetic order, or give one to a crystal that really has none."], "values": {"mean_charges_e": {"Mn": 1.15, "Th": 2.25, "Se": -1.13}, "mean_basin_volumes_Å3": {"Mn": 12.1, "Th": 21.2, "Se": 28.8}}, "structure": {"cell": {"a": 15.727, "b": 6.733, "c": 7.546, "beta": 96.25}, "sites": [["Mn", "4c", 0.25, 0.25, 0], ["Th", "8f", 0.1041, 0.2224, 0.578], ["Se", "4e", 0, 0.0783, 0.25], ["Se", "8f", 0.0881, 0.3774, 0.9296], ["Se", "8f", 0.22, 0.0806, 0.3131]], "relaxed_in": "r²SCAN+rVV10", "starting_structure": "a calculated one from the Alexandria database"}, "ground_state": {"method": "r²SCAN+rVV10", "program": "our DFT code", "energy_above_hull_meV_per_atom": 0, "magnetic_order": "antiferromagnetic"}, "run_times": {"this_property": ["Our DFT code, r²SCAN+rVV10 single point with Bader charges (16 atoms, 100 k-points, spin-polarised): 86 s on 16 vCPUs (Intel Xeon)."]}}